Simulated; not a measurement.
{"formula": "PmO(OH)", "space_group": "P2_1/m", "property": "orbital make-up of the electronic states", "method": {"name": "r²SCAN, with Löwdin's projections of the states", "program": "our DFT code", "known_error": "In our tests on 61 crystals, our DFT code and VASP agreed within 0.05 eV on a centre and 1 point on a share nine times in ten, but another choice of orbitals often changes a share by 10 to 60% of itself, and typically moves a centre by 0.1 eV, or by 0.3 for an early metal's d and 0.7 for a metal's p."}, "notes": ["Our DFT code projects the states on free atoms' orbitals, made orthogonal by Löwdin's method, and our own script averages over energy, so counts and shares are approximate.", "A shell's centre is the mean energy of the middle 80% of its filled states, over all its element's atoms, and its marks are the means around their 10% and 90% points. Its count includes its share of the bonds, so a formally empty shell has one too.", "What a shell has below the lowest energy that is counted, as in the 2s bands of N, O and F, is left out, so its count can be short.", "Energies are from the valence-band top, and states are counted down to −12 eV. A shell may have gaps between its marks, so its centre is a mean and needn't be a level. Weight in a distant band can pull a mark far out, and the centre too.", "The shares of the highest filled and the lowest empty state are means over any states that are degenerate with them. Those within 0.3 eV can differ, since a flatter band nearby can outweigh that state.", "The d shell of Pm is wide enough to take in part of the neighbours' states, so its weight in the filled states can be too high.", "The remaining notes are on the crystal's structure and ground state.", "Pm is calculated as trivalent, with its 4f electrons held in the core, so their moment and levels are left out. Its PAW file is pslibrary's, regenerated with an added f projector that was set by agreement with VASP.", "The gap in r²SCAN is usually too narrow, but the 4f levels that are left out, above all Pr's and Tb's, can really lie inside a wide gap, and make the real one narrower still."], "caution": "Some of these results are doubtful; see the notes after them.", "structure": {"cell": {"a": 4.4, "b": 3.796, "c": 6.206, "beta": 108.57}, "sites": [["Pm", "2e", 0.1667, 0.25, 0.3091], ["O", "2e", 0.7367, 0.25, 0.4554], ["O", "2e", 0.7462, 0.25, 0.9388], ["H", "2e", 0.5227, 0.25, 0.9267]], "relaxed_in": "r²SCAN", "starting_structure": "a calculated one from the Alexandria database"}, "values": {"filled_shells": {"Pm 5d": {"electrons_per_atom": 1.2, "centre_eV": -2.08, "lower_mark_eV": -4.2, "upper_mark_eV": -1.0}, "O 2p": {"electrons_per_atom": 4.9, "centre_eV": -1.92, "lower_mark_eV": -5.0, "upper_mark_eV": -0.5}, "H 1s": {"electrons_per_atom": 0.3, "centre_eV": -5.67, "lower_mark_eV": -6.1, "upper_mark_eV": -4.7}}, "shares_within_0.3_eV_of_the_valence_band_top_percent": {"O 2p": 93, "Pm 5d": 4, "the rest": 3}, "shares_within_0.3_eV_of_the_conduction_band_bottom_percent": {"H 1s": 17, "O 2p": 6, "Pm 5d": 5, "the rest": 71}, "shares_of_the_highest_filled_state_percent": {"O 2p": 93, "Pm 5d": 4, "the rest": 3}, "shares_of_the_lowest_empty_state_percent": {"H 1s": 18, "O 2p": 4, "Pm 5d": 1, "the rest": 78}}, "ground_state": {"method": "r²SCAN", "program": "our DFT code", "energy_above_hull_meV_per_atom": 0, "magnetic_order_without_4f_moments": "none"}, "notes_on_the_results": {"notes": ["The rest of the states lies in shells that aren't named, such as most elements' outer s, or in no orbital, as between the atoms. At the conduction-band bottom it is so large that the named shells are a poor description. Most metals' empty p shells aren't projected on, so their neighbours' counts and shares take in part of that weight."]}, "run_times": {"this_property": ["Our DFT code, r²SCAN single point with density of states (8 atoms, 210 k-points, 1,950-point k-mesh for the density of states): 16 s on 16 vCPUs (Intel Xeon)."]}}